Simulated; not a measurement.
{"formula": "C5H5N2NaO4", "space_group": "P-1", "property": "Bader charges", "method": {"name": "r²SCAN+rVV10, with Bader's analysis of the density", "program": "our DFT code", "known_error": "In our tests on over 100 crystals, our DFT code's and VASP's mean charges of an element differed by 0.01 e in the median, and by about 0.3 e at most, in perchlorates, where our DFT code's match a calculation with all the electrons."}, "notes": ["Sites are numbered by element in the order of the structure's list, and are given only where an element's atoms differ by 0.05 e or more.", "A Bader charge is not an oxidation state: in a salt it's usually smaller, and in an alloy it also counts how the atoms share the space.", "Our own script averages the atoms' charges, and gives any maximum of the density on a bond between two like atoms of a non-metal or metalloid to those atoms.", "The remaining notes are on the crystal's structure and ground state.", "The gap in r²SCAN+rVV10 is typically 20 to 30% too narrow, by our tests."], "structure": {"cell": {"a": 3.508, "b": 10.077, "c": 10.629, "alpha": 108.53, "beta": 99.58, "gamma": 94.17}, "sites": [["Na", "2i", 0.2467, 0.1107, 0.4249], ["C", "2i", 0.3902, 0.2204, 0.163], ["C", "2i", 0.4081, 0.1719, 0.8702], ["C", "2i", 0.4338, 0.7071, 0.0247], ["C", "2i", 0.4417, 0.6819, 0.8878], ["C", "2i", 0.4395, 0.1669, 0.7379], ["O", "2i", 0.0896, 0.4627, 0.8227], ["O", "2i", 0.1829, 0.719, 0.513], ["O", "2i", 0.2752, 0.5356, 0.6678], ["O", "2i", 0.306, 0.0643, 0.6321], ["N", "2i", 0.2532, 0.1399, 0.2055], ["N", "2i", 0.2606, 0.5548, 0.7899], ["H", "2i", 0.0461, 0.6417, 0.4327], ["H", "2i", 0.2403, 0.6709, 0.5789], ["H", "2i", 0.2589, 0.0812, 0.8843], ["H", "2i", 0.2863, 0.6208, 0.0464], ["H", "2i", 0.4054, 0.738, 0.2703]], "relaxed_in": "r²SCAN+rVV10", "starting_structure": "a measured one from the Crystallography Open Database"}, "values": {"mean_charges_e": {"Na": 0.9, "C": 0.46, "O": -0.91, "N": -0.55, "H": 0.31}, "charges_of_unlike_sites_e": {"C1": 0.95, "C2": 0.0, "C3": -0.01, "C4": 0.48, "C5": 0.88, "O1": -0.54, "O2": -1.26, "O3": -0.58, "O4": -1.27, "N1": -1.31, "N2": 0.22, "H1": 0.62, "H2": 0.62, "H3": 0.09, "H4": 0.14, "H5": 0.08}, "mean_basin_volumes_Å3": {"Na": 8.4, "C": 9.3, "O": 17.1, "N": 14.1, "H": 4.2}}, "ground_state": {"method": "r²SCAN+rVV10", "program": "our DFT code", "energy_above_hull_meV_per_atom": 417, "magnetic_order": "none"}, "run_times": {"this_property": ["Our DFT code, r²SCAN+rVV10 single point with Bader charges (34 atoms, 126 k-points): 23 s on 16 vCPUs (AMD EPYC)."]}}